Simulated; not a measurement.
{"formula": "PdCu14Ge", "space_group": "Amm2", "property": "orbital make-up of the electronic states", "method": {"name": "r²SCAN, with Löwdin's projections of the states", "program": "our DFT code", "known_error": "In our tests on 61 crystals, our DFT code and VASP agreed within 0.05 eV on a centre and 1 point on a share nine times in ten, but another choice of orbitals often changes a share by 10 to 60% of itself, and typically moves a centre by 0.1 eV, or by 0.3 for an early metal's d and 0.7 for a metal's p."}, "notes": ["Our DFT code projects the states on free atoms' orbitals, made orthogonal by Löwdin's method, and our own script averages over energy, so counts and shares are approximate.", "A shell's centre is the mean energy of the middle 80% of its filled states, over all its element's atoms, and its marks are the means around their 10% and 90% points. Its count includes its share of the bonds, so a formally empty shell has one too.", "Energies are from the Fermi level, and states are counted down to −12 eV, or −17 for Ge 4s and Ge 4p. A shell may have gaps between its marks, so its centre is a mean and needn't be a level. Weight in a distant band can pull a mark far out, and the centre too.", "Densities of states are of both spins, and are converged to about 5%, except beside narrow peaks and in dips. Those at the Fermi level are averaged over about 0.1 eV, so beside a steep edge they take in its tail."], "caution": "Some of these results are doubtful; see the notes after them.", "structure": {"cell": {"a": 8.404, "b": 5.087, "c": 8.915}, "sites": [["Pd", "2a", 0, 0, 0], ["Cu", "2b", 0.5, 0, 0.173], ["Cu", "2b", 0.5, 0, 0.6712], ["Cu", "4c", 0.2514, 0, 0.3357], ["Cu", "4c", 0.2583, 0, 0.8352], ["Cu", "4d", 0, 0.2501, 0.2503], ["Cu", "4e", 0.5, 0.2478, 0.4216], ["Cu", "8f", 0.2576, 0.2494, 0.5882], ["Ge", "2a", 0, 0, 0.5011]], "relaxed_in": "r²SCAN", "starting_structure": "a calculated one from the Alexandria database"}, "values": {"filled_shells": {"Pd 4d": {"electrons_per_atom": 9.4, "centre_eV": -3.73, "lower_mark_eV": -5.7, "upper_mark_eV": -1.6}, "Cu 3d": {"electrons_per_atom": 9.8, "centre_eV": -3.02, "lower_mark_eV": -4.6, "upper_mark_eV": -1.8}, "Ge 4s": {"electrons_per_atom": 1.5, "centre_eV": -9.43, "lower_mark_eV": -11.4, "upper_mark_eV": -1.9}, "Ge 4p": {"electrons_per_atom": 3.3, "centre_eV": -4.63, "lower_mark_eV": -7.3, "upper_mark_eV": -0.7}}, "states_at_the_fermi_level_per_eV_per_atom": 0.32, "mean_states_per_eV_per_atom_in_ranges_from_the_fermi_level": {"−1.5 to 0 eV": 0.38, "−0.3 to 0 eV": 0.3, "0 to 0.3 eV": 0.3, "0 to 1.5 eV": 0.27}, "shares_at_the_fermi_level_percent": {"Cu 3d": 30, "Ge 4p": 10, "Pd 4d": 5, "Ge 4s": 1, "the rest": 54}, "states_at_the_fermi_level_per_eV_per_atom_of_its_element": {"Pd 4d": 0.26, "Cu 3d": 0.11, "Ge 4s": 0.054, "Ge 4p": 0.53}}, "ground_state": {"method": "r²SCAN", "program": "our DFT code", "energy_above_hull_meV_per_atom": 29, "magnetic_order": "none"}, "notes_on_the_results": {"notes": ["Within 1.5 eV of the Fermi level the density of states, per eV and atom and averaged over about 0.1 eV, is highest (0.87) at the lower end of that range. Within 1.5 eV of the Fermi level it is lowest (0.24) at +0.70 eV.", "The rest of the states lies in shells that aren't named, such as most elements' outer s, or in no orbital, as between the atoms. At the Fermi level it is so large that the named shells are a poor description. Most metals' empty p shells aren't projected on, so their neighbours' counts and shares take in part of that weight."]}, "run_times": {"this_property": ["Our DFT code, r²SCAN single point with density of states (16 atoms, 320 k-points, 1,800-point k-mesh for the density of states): 2.9 min on 16 vCPUs (Intel Xeon)."]}}